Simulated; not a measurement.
{"formula": "Cu2FeSnSe4", "space_group": "I-42m", "property": "surface energy and band edges", "of": {"face": "(1 0 1)", "terminations": ["half a plane of Sn, with Se at 0.66 Å beneath it as cut", "half a plane of Sn, with Se at 0.66 Å beneath it as cut"]}, "method": {"name": "r²SCAN on a slab, with HSE06 for the band edges that are marked so", "program": "dft", "known_error": "Magnets with a gap are untested, and on ten faces of other crystals ionisation energies were on average 0.8 eV too low in r²SCAN and 0.4 eV off in HSE06, and up to 1.7 and 1.1 too low."}, "notes": ["The slab was started in the crystal's magnetic order, and no other was tried at the face.", "The moments are sizes, for each element's outermost atoms, however deep those lie. Each is within a sphere whose radius is about 0.4 of its atom's shortest bond, so a change in that bond at the face changes the value by that alone.", "The cut leaves half of one plane on each side, and a face that ends in a whole plane can have very different values.", "The cut breaks 5.5 Cu–Se (2.41 Å) and 5.5 Sn–Se (2.60 Å) bonds per nm², for the two new faces together.", "The slab's two sides end in the same planes, but their atoms may lie differently, so its energy and stress are their means, and any pair of numbers has one for each.", "The slab's atoms weren't shaken in DFT, so any distortion that orders the orbitals at the face may have been missed. In our tests with a U on six faces whose ions have a choice of orbitals, shaking lowered two surface energies, by 12 and 23%.", "The slab is bare and stoichiometric. A learned potential (PET-OMat) chose its cut and starting positions, from which r²SCAN relaxed it, with its middle held. A reconstruction may have been missed.", "The values leave out spin–orbit coupling.", "The remaining notes are on the crystal's structure and ground state.", "r²SCAN can choose the wrong magnetic order, or give one to a crystal that really has none."], "caution": "Some of these results are doubtful; see the notes after them.", "structure": {"cell": {"a": 5.731, "c": 11.198}, "sites": [["Cu", "4d", 0, 0.5, 0.25], ["Fe", "2a", 0, 0, 0], ["Sn", "2b", 0, 0, 0.5], ["Se", "8i", 0.238, 0.238, 0.1334]], "relaxed_in": "r²SCAN", "starting_structure": "a calculated one from the Materials Project", "slab": {"atoms": 64, "thickness_A": 20.4, "surface_cell": {"a": 6.91, "b": 10.65, "gamma": 101.7}}}, "values": {"mean_surface_energy_J_per_m2": 0.51, "ionisation_energy_eV": [5.31, 5.26], "electron_affinity_eV": [5.0, 4.95], "ionisation_energy_hse06_eV": [5.72, 5.65], "electron_affinity_hse06_eV": [4.69, 4.62], "mean_tensile_surface_stress_averaged_over_directions_N_per_m": 0.5, "outer_atoms_move_out_from_slab_middle_A": [{"Sn": -0.73}, {"Sn": -0.7}], "moment_within_spheres_of_topmost_atoms_μB": [{"Fe": 3.45}, {"Fe": 3.44}], "their_moment_within_spheres_in_the_crystal_μB": [{"Fe": 3.29}, {"Fe": 3.29}]}, "ground_state": {"method": "r²SCAN", "program": "dft", "energy_above_hull_meV_per_atom": 28, "magnetic_order": "antiferromagnetic"}, "notes_on_the_results": {"notes": ["Relaxing moves Sn atoms by up to 1.4 Å, so the values are of a face that has rearranged, and may no longer end as it was cut.", "Another cut of this face gives 0.6 J/m², as the mean of its two sides.", "Another cut of this face gives 0.55 J/m².", "The remaining notes are on the crystal's structure and ground state.", "Without a U, the gap in r²SCAN of a compound with moments on an open d shell can be several times too narrow."]}, "run_times": {"this_property": ["The learned potential PET-OMat, first guess at the structure, which DFT may not use (16 atoms): 9 s on 4 vCPUs (AMD EPYC).", "The learned potential PET-OMat, screening and relaxations of candidate slabs, 4 runs (at most 96 atoms): from 59 s (1 face) to 6.3 min (13 faces) on 16 vCPUs, summing to 11 min.", "r²SCAN relaxation in a fixed cell, 14 runs (spin-polarised, cell with vacuum): from 71 s (32 atoms, 9 k-points, 5 steps) to 14 min (64 atoms, 8 k-points, 17 steps) on 16 vCPUs (AMD EPYC), summing to 89 min.", "r²SCAN relaxation in a fixed cell (96 atoms, 18 k-points, spin-polarised, cell with vacuum, 8 steps): 15 min on 32 vCPUs (AMD EPYC).", "r²SCAN single point, 34 runs (spin-polarised): from 28 s (32 atoms, 4 k-points, cell with vacuum) to 15 min (96 atoms, 15 k-points, cell with vacuum) on 16 vCPUs (AMD EPYC), summing to 2.5 h.", "r²SCAN single point, 2 runs (96 atoms, 40 k-points, spin-polarised, cell with vacuum): 15 to 27 min each on 32 vCPUs.", "r²SCAN single point with band energies, 3 runs (spin-polarised, cell with vacuum): from 3.1 min (48 atoms, 16 k-points, bands at 20 k-points) to 20 min (128 atoms, 9 k-points, bands at 14 k-points) on 16 vCPUs (AMD EPYC), summing to 30 min.", "r²SCAN single point with band energies, 2 runs (16 atoms, bands at 1 k-point, spin-polarised): 32 s (3×3×3 k-mesh) and 61 s (64 k-points) on 4 vCPUs (AMD EPYC).", "HSE06 single point with band energies (16 atoms, 3×3×3 k-mesh, bands at 5 k-points, spin-polarised): 1.8 min on 16 vCPUs (AMD EPYC).", "HSE06 single point, 4 runs (spin-polarised, cell with vacuum): from 3.1 min (32 atoms, 4 k-points) to 18 min (48 atoms, 6 k-points) on 16 vCPUs (AMD EPYC), summing to 46 min.", "HSE06 single point (64 atoms, 6 k-points, spin-polarised, cell with vacuum): 9.7 min on 32 vCPUs (AMD EPYC).", "Together these used 123 vCPU-hours.", "These runs were for 7 cuts of its faces together."]}}